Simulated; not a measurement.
{"formula": "La5As4S", "space_group": "Immm", "property": "orbital make-up of the electronic states", "method": {"name": "r²SCAN+rVV10, with Löwdin's projections of the states", "program": "our DFT code", "known_error": "In our tests on 61 crystals, our DFT code and VASP agreed within 0.05 eV on a centre and 1 point on a share nine times in ten, but another choice of orbitals often changes a share by 10 to 60% of itself, and typically moves a centre by 0.1 eV, or by 0.3 for an early metal's d and 0.7 for a metal's p."}, "notes": ["Our DFT code projects the states on free atoms' orbitals, made orthogonal by Löwdin's method, and our own script averages over energy, so counts and shares are approximate.", "A shell's centre is the mean energy of the middle 80% of its filled states, over all its element's atoms, and its marks are the means around their 10% and 90% points. Its count includes its share of the bonds, so a formally empty shell has one too.", "Energies are from the Fermi level, and states are counted down to −12 eV, or −17 for La 5d, As 4s, As 4p and S 3p. A shell may have gaps between its marks, so its centre is a mean and needn't be a level. Weight in a distant band can pull a mark far out, and the centre too.", "Densities of states are of both spins, and are converged to about 5%, except beside narrow peaks and in dips. Those at the Fermi level are averaged over about 0.1 eV, so beside a steep edge they take in its tail.", "The rest of the states lies in shells that aren't named, such as most elements' outer s, or in no orbital, as between the atoms. Most metals' empty p shells aren't projected on, so their neighbours' counts and shares take in part of that weight.", "The d shell of La is wide enough to take in part of the neighbours' states, so its weight in the filled states and at the Fermi level can be too high.", "The f shell of La is empty in the free atom, so its count is mixed in from other states, and its weight in the filled states and at the Fermi level depends much on the projection."], "structure": {"cell": {"a": 4.33, "b": 6.116, "c": 21.602}, "sites": [["La", "2a", 0, 0, 0], ["La", "4i", 0, 0, 0.2004], ["La", "4i", 0, 0, 0.4001], ["As", "4j", 0.5, 0, 0.0986], ["As", "4j", 0.5, 0, 0.3021], ["S", "2d", 0.5, 0, 0.5]], "relaxed_in": "r²SCAN+rVV10", "starting_structure": "a calculated one from the Alexandria database"}, "values": {"filled_shells": {"La 5d": {"electrons_per_atom": 1.9, "centre_eV": null, "lower_mark_eV": null, "upper_mark_eV": -1.1}, "La 4f": {"electrons_per_atom": 0.2, "centre_eV": -2.07, "lower_mark_eV": -5.1, "upper_mark_eV": -0.9}, "As 4s": {"electrons_per_atom": 1.5, "centre_eV": -10.25, "lower_mark_eV": -10.6, "upper_mark_eV": -9.9}, "As 4p": {"electrons_per_atom": 3.8, "centre_eV": -2.29, "lower_mark_eV": -3.2, "upper_mark_eV": -1.6}, "S 3p": {"electrons_per_atom": 4.6, "centre_eV": -4.22, "lower_mark_eV": -4.7, "upper_mark_eV": -3.3}}, "states_at_the_fermi_level_per_eV_per_atom": 0.24, "mean_states_per_eV_per_atom_in_ranges_from_the_fermi_level": {"−1.5 to 0 eV": 0.17, "−0.3 to 0 eV": 0.19, "0 to 0.3 eV": 0.29, "0 to 1.5 eV": 0.57}, "shares_at_the_fermi_level_percent": {"La 5d": 75, "As 4p": 11, "La 4f": 10, "S 3p": 1, "the rest": 3}, "states_at_the_fermi_level_per_eV_per_atom_of_its_element": {"La 5d": 0.35, "La 4f": 0.047, "As 4s": 0.001, "As 4p": 0.064, "S 3p": 0.028}}, "ground_state": {"method": "r²SCAN+rVV10", "program": "our DFT code", "energy_above_hull_meV_per_atom": 4, "magnetic_order": "none"}, "notes_on_the_results": {"notes": ["Part of La 5d lies far down, among the s bands, which pull its lower mark down to −8.6 eV, and can pull its centre too, which comes out at −2.93 eV, so neither is given as a value.", "Within 1.5 eV of the Fermi level the density of states, per eV and atom and averaged over about 0.1 eV, is highest (1.07) at the upper end of that range. Within 1.5 eV of the Fermi level it is lowest (0.005) at −0.90 eV."]}, "run_times": {"this_property": ["Our DFT code, r²SCAN+rVV10 single point with density of states (10 atoms, 9×9×9 k-mesh, 16×16×16 k-mesh for the density of states): 93 s on 16 vCPUs (AMD EPYC)."]}}